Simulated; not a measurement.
{"formula": "Ba3Bi2O8", "space_group": "R-3m", "property": "elastic stiffness", "method": {"name": "r²SCAN, from the stresses under strains of about 1% with the atoms relaxed, at 0 K", "program": "dft", "known_error": "In our tests of r²SCAN on semiconductors and insulators without moments, the bulk modulus was typically 6% from the measured one (167 crystals), and the shear modulus 4%, mostly too high (57)."}, "notes": ["The constants are the independent ones, in Voigt's notation, with x along a and y in the plane of a and b.", "The first three moduli are a polycrystal's, as Hill's means of Reuss's and Voigt's bounds, and they give the sound speeds and the Debye temperature. The hydrostatic bulk modulus is a single crystal's, in the limit of zero pressure. The minimum conductivity is Cahill's estimate of what vibrations alone would carry in the same solid fully disordered, at high temperature, and isn't the crystal's.", "An elastically stable crystal can still have unstable vibrations.", "The values leave out spin–orbit coupling.", "The remaining notes are on the crystal's structure and ground state.", "The gap in r²SCAN is typically 20 to 30% too narrow, by our tests."], "structure": {"cell": {"a": 6.215, "c": 21.662}, "sites": [["Ba", "3a", 0, 0, 0], ["Ba", "6c", 0, 0, 0.199], ["Bi", "6c", 0, 0, 0.406], ["O", "6c", 0, 0, 0.3144], ["O", "18h", 0.1579, 0.8421, 0.1024]], "relaxed_in": "r²SCAN", "starting_structure": "a calculated one from the Open Quantum Materials Database"}, "values": {"bulk_modulus_GPa": 67.2, "shear_modulus_GPa": 20.5, "young_modulus_GPa": 55.9, "poisson_ratio": 0.36, "elastically_stable": true, "elastic_constants_GPa": {"C11": 87.3, "C12": 37.9, "C13": 56.8, "C33": 170, "C44": 12.8, "C14": -3.7}, "density_g_per_cm3": 6.59, "hydrostatic_bulk_modulus_GPa": 62.4, "bulk_modulus_bounds_GPa": [62.4, 72.0], "shear_modulus_bounds_GPa": [18.1, 23.0], "universal_anisotropy_index": 1.5, "bulk_over_shear_modulus": 3.27, "young_moduli_along_x_y_z_GPa": [61.3, 61.3, 119], "linear_compressibilities_along_x_y_z_per_TPa": [7.63, 7.63, 0.78], "longitudinal_sound_speed_km_per_s": 3.79, "transverse_sound_speed_km_per_s": 1.77, "mean_sound_speed_km_per_s": 1.99, "debye_temperature_K": 223, "minimum_lattice_thermal_conductivity_W_per_m_K": 0.58}, "ground_state": {"method": "r²SCAN", "program": "dft", "energy_above_hull_meV_per_atom": 99, "magnetic_order": "none"}, "run_times": {"this_property": ["r²SCAN relaxation in a fixed cell for the elastic constants, 4 runs (13 atoms, 108 k-points): from 7 s (1 step) to 31 s (5 steps) on 4 vCPUs, summing to 87 s.", "r²SCAN relaxation in a fixed cell for the elastic constants (13 atoms, 108 k-points, 5 steps): 16 s on 16 vCPUs (AMD EPYC).", "Together these used 10 vCPU-minutes."]}}